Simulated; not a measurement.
{"formula": "La4CuN", "space_group": "Pmmn", "property": "orbital make-up of the electronic states", "method": {"name": "r²SCAN, with Löwdin's projections of the states", "program": "our DFT code", "known_error": "In our tests on 61 crystals, our DFT code and VASP agreed within 0.05 eV on a centre and 1 point on a share nine times in ten, but another choice of orbitals often changes a share by 10 to 60% of itself, and typically moves a centre by 0.1 eV, or by 0.3 for an early metal's d and 0.7 for a metal's p."}, "notes": ["Our DFT code projects the states on free atoms' orbitals, made orthogonal by Löwdin's method, and our own script averages over energy, so counts and shares are approximate.", "A shell's centre is the mean energy of the middle 80% of its filled states, over all its element's atoms, and its marks are the means around their 10% and 90% points. Its count includes its share of the bonds, so a formally empty shell has one too.", "What a shell has below the lowest energy that is counted, as in the 2s bands of N, O and F, is left out, so its count can be short.", "Energies are from the Fermi level, and states are counted down to −12 eV. A shell may have gaps between its marks, so its centre is a mean and needn't be a level. Weight in a distant band can pull a mark far out, and the centre too.", "Densities of states are of both spins, and are converged to about 5%, except beside narrow peaks and in dips. Those at the Fermi level are averaged over about 0.1 eV, so beside a steep edge they take in its tail.", "The rest of the states lies in shells that aren't named, such as most elements' outer s, or in no orbital, as between the atoms. Most metals' empty p shells aren't projected on, so their neighbours' counts and shares take in part of that weight.", "The d shell of La is wide enough to take in part of the neighbours' states, so its weight in the filled states and at the Fermi level can be too high.", "The f shell of La is empty in the free atom, so its count is mixed in from other states, and its weight in the filled states and at the Fermi level depends much on the projection."], "values": {"filled_shells": {"La 5d": {"electrons_per_atom": 2.0, "centre_eV": -1.35, "lower_mark_eV": -3.6, "upper_mark_eV": -0.2}, "La 4f": {"electrons_per_atom": 0.1, "centre_eV": -1.81, "lower_mark_eV": -3.5, "upper_mark_eV": -0.2}, "Cu 3d": {"electrons_per_atom": 9.7, "centre_eV": -3.08, "lower_mark_eV": -3.3, "upper_mark_eV": -2.9}, "N 2p": {"electrons_per_atom": 3.8, "centre_eV": -3.22, "lower_mark_eV": -4.0, "upper_mark_eV": -2.2}}, "states_at_the_fermi_level_per_eV_per_atom": 0.88, "mean_states_per_eV_per_atom_in_ranges_from_the_fermi_level": {"−1.5 to 0 eV": 0.86, "−0.3 to 0 eV": 1.14, "0 to 0.3 eV": 0.85, "0 to 1.5 eV": 1.05}, "shares_at_the_fermi_level_percent": {"La 5d": 74, "La 4f": 6, "N 2p": 2, "Cu 3d": 1, "the rest": 17}, "states_at_the_fermi_level_per_eV_per_atom_of_its_element": {"La 5d": 0.98, "La 4f": 0.08, "Cu 3d": 0.067, "N 2p": 0.085}}, "structure": {"origin_choice": 2, "cell": {"a": 5.395, "b": 9.527, "c": 6.938}, "sites": [["La", "2a", 0.25, 0.25, 0.144], ["La", "2b", 0.25, 0.75, 0.2035], ["La", "4e", 0.25, 0.5399, 0.6993], ["Cu", "2a", 0.25, 0.25, 0.5562], ["N", "2b", 0.25, 0.75, 0.8698]], "relaxed_in": "r²SCAN", "starting_structure": "a calculated one from the Alexandria database"}, "ground_state": {"method": "r²SCAN", "program": "our DFT code", "energy_above_hull_meV_per_atom": 83, "magnetic_order": "none"}, "notes_on_the_results": {"notes": ["Within 1.5 eV of the Fermi level the density of states, per eV and atom and averaged over about 0.1 eV, is highest (1.59) at the upper end of that range. Within 1.5 eV of the Fermi level it is lowest (0.34) at the lower end of that range."]}, "run_times": {"this_property": ["Our DFT code, r²SCAN single point with density of states (12 atoms, 140 k-points, 840-point k-mesh for the density of states): 41 s on 16 vCPUs (AMD EPYC)."]}}